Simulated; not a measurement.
{"subject": "A step of wet etching: the Si–N bond of Si(NH₂)₂F–NHSiH₃, attacked in water by H₃O⁺ (hydrolysis), with 2 further water molecules", "context": "The cluster is a free molecule that stands for one site of silicon nitride, with no lattice to hold it. The etchant is met in acid baths. Clusters and etchants are crossed systematically, so this needn't be a workable etch, and one step's rate isn't a film's etch rate.", "cluster_smiles": "N[Si:1](N)(F)[NH:2][SiH3]", "etchant_smiles": "[OH3+:3]", "numbered_atoms": "1 is the centre, 2 leaves it, and 3 or an atom like it attacks. Protons on N, O, S and halogens are free to move, so the names are of the starting forms.", "total_charge": 1, "method": {"search": "A learned potential (OrbMol-v2), with a correction for the solvent that we fitted to DFT, searched at random for the complexes, intermediates and saddles, with protons passing directly or by way of the other molecules. It kept only paths on which the named etchant breaks the named bond, though a water may bind the centre too, and which leave the cluster's other bonds whole. So an attack by another of the molecules, on another bond or on a capping group may be faster. Most of that search ran on a quicker network that we taught to copy the potential, which then refined the lowest. All structures are closed shells, so no path by way of radicals, or of the solid's own electrons and holes, was searched.", "structures_and_vibrations": "B3LYP-D4 in PySCF, in a C-PCM continuum of water with SMD's radii (but at least 2 Å for metals), then converged the lowest candidates, followed each saddle downhill to both its ends by relaxations in short steps, and gave the vibrations, by differences of its forces. Its basis is def2-SVP on H to F, and def2-TZVP on heavier atoms without the main groups' f functions, with diffuse functions on N, chalcogens and halogens. Every structure, vibration and energy here is from DFT or beyond. ", "energies": "Final energies are single points by PySCF, in the def2-TZVPD basis with density fitting, in SMD's continuum of water at 25 °C, with SMD18's radii for Br and I and at least 2 Å for each metal. Elements past Kr have def2's scalar-relativistic core potentials, and there is no other relativity, no spin–orbit coupling and no counterpoise correction. The second continuum is C-PCM, with 1.2 times the van der Waals radii (1.32 Å for H, and at least 2.4 Å for metals) and no surface tensions. The values in a vacuum are on the same structures. There most ions with two or more negative charges don't bind their last electrons, which only the basis holds in. CCSD(T) is a composite estimate of its basis limit in a vacuum, with ωB97M-V's solvation energy added: Hartree–Fock in quadruple zeta, MP2's correlation extrapolated from triple and quadruple zeta (both by PySCF), and Psi4's DLPNO-CCSD(T) less its local MP2 in triple zeta, with its normal cut-offs, but for a tight one on pairs and looser ones on triples. The bases are jun-cc-pV(n+d)Z for H, B to F and Al to Cl, cc-pwCVnZ for the d block, and aug-cc-pwCVnZ less its highest diffuse shell for the heavier p block, with core potentials from Cu on. The d block's outer cores and the heavier p block's d shells are correlated, and other cores are frozen. On 14 small reactions of ours, the local approximation was 0.014 eV (0.6% of their mean size) from canonical CCSD(T) on average, and at most 0.04 eV (3%), and bound every complex a little too weakly.", "charges_and_bond_orders": "Charges, Wiberg's bond orders (both in intrinsic atomic orbitals) and frontier levels are ωB97M-V's in SMD. Atoms are numbered by their lines in that point's own structure, and angles are in degrees.", "free_energies": "A free energy adds to each method's energy the zero-point and thermal terms of a rigid rotor and harmonic oscillator, with Grimme's free-rotor entropy for soft modes, at 1 mol/L. Each state is the lowest arrangement that was found for it, with no symmetry number or entropy of conformers, so values are for one bond. Changes of conformer and of hydrogen bonds, the moves of protons away from an intermediate's centre or within the reactants' and products' complexes, and a metal's uptake of water are all taken to be fast.", "barriers_and_rates": "The barrier is the largest rise in free energy along the path, from the separate reactants, their complex, or any intermediate that is reached before that rise's top. B3LYP-D4, with estimated thermal terms, judges which minima off the path are so reached. But where such a minimum seemed deep enough to raise the barrier, and its way in lay within about 30 kJ/mol of that top, ωB97M-V at 25 °C settles it for all methods. Every method's barrier is along the path that is lowest by ωB97M-V, which needn't be its own lowest. Rates are Eyring's, with no tunnelling or recrossing. The continuum is that of pure water at 25 °C at every temperature, which is a rough stand-in for a hot or concentrated bath, and its own entropy is counted in the energy. Bringing molecules together costs a gas's entropy here, so a barrier from the separate reactants probably grows too fast with temperature, by roughly 15 kJ/mol in 100 K, and these rates give no reliable activation energy."}, "known_errors": "These calculations missed their check against measurements, in every method. On 31 measured rates of molecules in water, ωB97M-V's barriers are 13 kJ/mol (17%) off on average, which is over a hundredfold in rate. It orders 49 of 53 clearly different pairs of molecules' rates rightly, but its differences are about as far off as the measured ones are large. Against 19 etch rates of Si, Ge and their compounds, each taken as one site's barrier, it's 27 kJ/mol (30%) off, and orders only 16 of 21 clear pairs rightly, so it doesn't predict selectivities. Its 22 activation energies are 30 kJ/mol (51%) too low on average. No molecule tested an oxidation, fluoride's attack on Si, or any bond of Si or Ge but Si–O, and nothing tested HfO₂, ZrO₂, a low-k film or any III–V compound but AlN. For Si–N bonds, ωB97M-V's barriers are 38 kJ/mol (40%) too low on average against six etch rates of silicon nitride, and they wrongly make it faster than silica in dilute HF. Water's own path also runs in such a bath, so a barrier above water's doesn't mean that this etchant slows the step. In our own tests, three new searches in place of the one, with an earlier and less thorough way of following them up, moved 102 barriers by 4 kJ/mol (6%) on average, 13 of them by over 10, and by at most 26. Converging and vibrating the structures again in a triple-zeta basis on every atom moved 21 smaller cases' barriers by 1.2 kJ/mol (1.4%) on average, and by at most 4. The forces leave out the grid's response. Adding it, on a finer grid, moved 34 structures' free energies by 0.3 kJ/mol on average (0.4% of a typical barrier), and by at most 3.", "separate_reactants": {"about": "The zero of every level is the cluster alone at 1 mol/L, and the etchant together with its waters at 1 mol/L, each in the continuum.", "cluster": {"centre": "Si2", "centre's_charge": 1.85, "centre's_neighbours": [{"atoms": "Si2–N5", "group": "NH(Si), which leaves", "length_ang": 1.715, "bond_order": 0.76, "charge": -1.21, "hydrogen_bonds_accepted": 0}, {"atoms": "Si2–N1", "group": "NH₂", "length_ang": 1.704, "bond_order": 0.82, "charge": -1.06, "hydrogen_bonds_accepted": 0, "angle_from_the_leaving_atom": 121}, {"atoms": "Si2–N3", "group": "NH₂", "length_ang": 1.691, "bond_order": 0.86, "charge": -1.05, "hydrogen_bonds_accepted": 0, "angle_from_the_leaving_atom": 106}, {"atoms": "Si2–F4", "group": "F", "length_ang": 1.635, "bond_order": 0.59, "charge": -0.6, "hydrogen_bonds_accepted": 0, "angle_from_the_leaving_atom": 104}], "highest_filled_eV": -9.524, "lowest_empty_eV": 0.815}, "etchant_with_its_waters": {"molecules": "H₃O⁺ + 2 H₂O", "highest_filled_eV": -12.399}}, "mechanism": "associative: the centre takes a new group, and the bond breaks afterwards", "lowest_path_found": [{"point": "the reactants' complex", "molecules": "Si₂H₉N₃F⁺ + 3 H₂O", "free_energy_at_25_C_kJ_per_mol": {"ωB97M-V": -15.4, "PBE0-D3(BJ)": -18.6, "r²SCAN-D4": -14.6, "LC-ωPBE-D3(BJ)": -15.0, "CCSD(T)": -18.2, "ωB97M-V in C-PCM": -23.4}, "energy_without_thermal_terms_by_ωB97M-V_kJ_per_mol": -72.5, "centre": "Si2", "centre's_charge": 1.89, "centre's_neighbours": [{"atoms": "Si2–N5", "group": "NH(Si), which leaves", "length_ang": 1.678, "bond_order": 0.88, "charge": -1.2, "hydrogen_bonds_accepted": 0}, {"atoms": "Si2–N1", "group": "NH₃", "length_ang": 1.82, "bond_order": 0.57, "charge": -0.81, "hydrogen_bonds_accepted": 0, "angle_from_the_leaving_atom": 105}, {"atoms": "Si2–N3", "group": "NH₂", "length_ang": 1.671, "bond_order": 0.9, "charge": -1.05, "hydrogen_bonds_accepted": 0, "angle_from_the_leaving_atom": 114}, {"atoms": "Si2–F4", "group": "F", "length_ang": 1.613, "bond_order": 0.63, "charge": -0.58, "hydrogen_bonds_accepted": 0, "angle_from_the_leaving_atom": 116}]}, {"point": "saddle 1", "what": "Between the two ends of its descents, Si2–O9 forms.", "unstable_mode_per_cm": "75i", "that_mode_mostly_changes": ["Si2–O9"], "free_energy_at_25_C_kJ_per_mol": {"ωB97M-V": -6.8, "PBE0-D3(BJ)": -4.8, "r²SCAN-D4": -3.8, "LC-ωPBE-D3(BJ)": -4.9, "CCSD(T)": -7.9, "ωB97M-V in C-PCM": -15.8}, "energy_without_thermal_terms_by_ωB97M-V_kJ_per_mol": -63.9, "centre": "Si2", "centre's_charge": 1.9, "centre's_neighbours": [{"atoms": "Si2–N5", "group": "NH(Si), which leaves", "length_ang": 1.687, "bond_order": 0.83, "charge": -1.2, "hydrogen_bonds_accepted": 0}, {"atoms": "Si2–N1", "group": "NH₂", "length_ang": 1.676, "bond_order": 0.9, "charge": -1.05, "hydrogen_bonds_accepted": 0, "angle_from_the_leaving_atom": 122}, {"atoms": "Si2–N3", "group": "NH₃", "length_ang": 1.828, "bond_order": 0.55, "charge": -0.8, "hydrogen_bonds_accepted": 0, "angle_from_the_leaving_atom": 110}, {"atoms": "Si2–F4", "group": "F", "length_ang": 1.614, "bond_order": 0.63, "charge": -0.58, "hydrogen_bonds_accepted": 0, "angle_from_the_leaving_atom": 107}, {"atoms": "Si2–O9", "group": "OH₂", "length_ang": 2.909, "bond_order": 0.05, "charge": -0.81, "hydrogen_bonds_accepted": 0, "angle_from_the_leaving_atom": 76}]}, {"point": "intermediate 1", "what": "an adduct", "molecules": "Si₂H₁₁N₃OF⁺ + 2 H₂O", "free_energy_at_25_C_kJ_per_mol": {"ωB97M-V": -22.4, "PBE0-D3(BJ)": -24.0, "r²SCAN-D4": -26.4, "LC-ωPBE-D3(BJ)": -24.7, "CCSD(T)": -21.8, "ωB97M-V in C-PCM": -27.8}, "energy_without_thermal_terms_by_ωB97M-V_kJ_per_mol": -99.3, "centre": "Si2", "centre's_charge": 1.83, "centre's_neighbours": [{"atoms": "Si2–N5", "group": "NH(Si), which leaves", "length_ang": 1.713, "bond_order": 0.8, "charge": -1.19, "hydrogen_bonds_accepted": 0}, {"atoms": "Si2–N1", "group": "NH₃", "length_ang": 1.946, "bond_order": 0.47, "charge": -0.77, "hydrogen_bonds_accepted": 0, "angle_from_the_leaving_atom": 93}, {"atoms": "Si2–N3", "group": "NH₂", "length_ang": 1.721, "bond_order": 0.8, "charge": -1.02, "hydrogen_bonds_accepted": 1, "angle_from_the_leaving_atom": 124}, {"atoms": "Si2–F4", "group": "F", "length_ang": 1.639, "bond_order": 0.59, "charge": -0.6, "hydrogen_bonds_accepted": 0, "angle_from_the_leaving_atom": 117}, {"atoms": "Si2–O9", "group": "OH₂", "length_ang": 1.89, "bond_order": 0.41, "charge": -0.7, "hydrogen_bonds_accepted": 0, "angle_from_the_leaving_atom": 89}]}, {"point": "saddle 2", "what": "Between the two ends of its descents, H18 moves from O9 to O7, H20 moves from O7 to O8 and H22 moves from O8 to N3.", "unstable_mode_per_cm": "681i", "that_mode_mostly_changes": ["O8–H20", "O7–H20"], "free_energy_at_25_C_kJ_per_mol": {"ωB97M-V": -11.4, "PBE0-D3(BJ)": -19.6, "r²SCAN-D4": -25.6, "LC-ωPBE-D3(BJ)": -15.8, "CCSD(T)": -7.7, "ωB97M-V in C-PCM": -15.4}, "energy_without_thermal_terms_by_ωB97M-V_kJ_per_mol": -84.7, "centre": "Si2", "centre's_charge": 1.83, "centre's_neighbours": [{"atoms": "Si2–N5", "group": "NH(Si), which leaves", "length_ang": 1.723, "bond_order": 0.78, "charge": -1.19, "hydrogen_bonds_accepted": 0}, {"atoms": "Si2–N1", "group": "NH₃", "length_ang": 2.016, "bond_order": 0.41, "charge": -0.77, "hydrogen_bonds_accepted": 0, "angle_from_the_leaving_atom": 89}, {"atoms": "Si2–N3", "group": "NH₂", "length_ang": 1.758, "bond_order": 0.72, "charge": -0.99, "hydrogen_bonds_accepted": 1, "angle_from_the_leaving_atom": 123}, {"atoms": "Si2–F4", "group": "F", "length_ang": 1.652, "bond_order": 0.58, "charge": -0.6, "hydrogen_bonds_accepted": 0, "angle_from_the_leaving_atom": 120}, {"atoms": "Si2–O9", "group": "OH", "length_ang": 1.753, "bond_order": 0.56, "charge": -0.86, "hydrogen_bonds_accepted": 1, "angle_from_the_leaving_atom": 92}], "other_changing_bonds": [{"atoms": "N3–H22", "length_ang": 1.661, "bond_order": 0.18}, {"atoms": "O7–H18", "length_ang": 1.022, "bond_order": 0.67}, {"atoms": "O7–H20", "length_ang": 1.211, "bond_order": 0.42}, {"atoms": "O8–H20", "length_ang": 1.212, "bond_order": 0.42}, {"atoms": "O8–H22", "length_ang": 1.033, "bond_order": 0.66}, {"atoms": "O9–H18", "length_ang": 1.576, "bond_order": 0.17}]}, {"point": "intermediate 2", "what": "an adduct", "molecules": "Si₂H₁₁N₃OF⁺ + 2 H₂O", "free_energy_at_25_C_kJ_per_mol": {"ωB97M-V": -81.3, "PBE0-D3(BJ)": -81.4, "r²SCAN-D4": -83.7, "LC-ωPBE-D3(BJ)": -83.2, "CCSD(T)": -86.1, "ωB97M-V in C-PCM": -87.8}, "energy_without_thermal_terms_by_ωB97M-V_kJ_per_mol": -160.5, "centre": "Si2", "centre's_charge": 1.85, "centre's_neighbours": [{"atoms": "Si2–N5", "group": "NH(Si), which leaves", "length_ang": 1.719, "bond_order": 0.79, "charge": -1.19, "hydrogen_bonds_accepted": 0}, {"atoms": "Si2–N1", "group": "NH₃", "length_ang": 1.945, "bond_order": 0.47, "charge": -0.77, "hydrogen_bonds_accepted": 0, "angle_from_the_leaving_atom": 94}, {"atoms": "Si2–N3", "group": "NH₃", "length_ang": 1.954, "bond_order": 0.46, "charge": -0.76, "hydrogen_bonds_accepted": 0, "angle_from_the_leaving_atom": 92}, {"atoms": "Si2–F4", "group": "F", "length_ang": 1.647, "bond_order": 0.57, "charge": -0.61, "hydrogen_bonds_accepted": 0, "angle_from_the_leaving_atom": 119}, {"atoms": "Si2–O8", "group": "OH", "length_ang": 1.642, "bond_order": 0.77, "charge": -0.94, "hydrogen_bonds_accepted": 0, "angle_from_the_leaving_atom": 125}]}, {"point": "saddle 3", "what": "Between the two ends of its descents, Si2–O9 forms.", "unstable_mode_per_cm": "79i", "that_mode_mostly_changes": ["Si2–O9"], "free_energy_at_25_C_kJ_per_mol": {"ωB97M-V": -58.9, "PBE0-D3(BJ)": -53.1, "r²SCAN-D4": -59.4, "LC-ωPBE-D3(BJ)": -58.4, "CCSD(T)": -60.7, "ωB97M-V in C-PCM": -66.8}, "energy_without_thermal_terms_by_ωB97M-V_kJ_per_mol": -129.6, "centre": "Si2", "centre's_charge": 1.86, "centre's_neighbours": [{"atoms": "Si2–N5", "group": "NH(Si), which leaves", "length_ang": 1.717, "bond_order": 0.75, "charge": -1.21, "hydrogen_bonds_accepted": 0}, {"atoms": "Si2–N1", "group": "NH₃", "length_ang": 1.947, "bond_order": 0.46, "charge": -0.76, "hydrogen_bonds_accepted": 0, "angle_from_the_leaving_atom": 100}, {"atoms": "Si2–N3", "group": "NH₃", "length_ang": 1.937, "bond_order": 0.46, "charge": -0.76, "hydrogen_bonds_accepted": 0, "angle_from_the_leaving_atom": 100}, {"atoms": "Si2–F4", "group": "F", "length_ang": 1.661, "bond_order": 0.55, "charge": -0.61, "hydrogen_bonds_accepted": 0, "angle_from_the_leaving_atom": 103}, {"atoms": "Si2–O8", "group": "OH", "length_ang": 1.657, "bond_order": 0.75, "charge": -0.93, "hydrogen_bonds_accepted": 0, "angle_from_the_leaving_atom": 110}, {"atoms": "Si2–O9", "group": "OH₂", "length_ang": 2.958, "bond_order": 0.06, "charge": -0.8, "hydrogen_bonds_accepted": 0, "angle_from_the_leaving_atom": 177}]}, {"point": "intermediate 3", "what": "an adduct", "molecules": "Si₂H₁₃N₃O₂F⁺ + H₂O", "free_energy_at_25_C_kJ_per_mol": {"ωB97M-V": -61.5, "PBE0-D3(BJ)": -56.2, "r²SCAN-D4": -63.4, "LC-ωPBE-D3(BJ)": -63.4, "CCSD(T)": -60.9, "ωB97M-V in C-PCM": -70.4}, "energy_without_thermal_terms_by_ωB97M-V_kJ_per_mol": -142.9, "centre": "Si2", "centre's_charge": 1.82, "centre's_neighbours": [{"atoms": "Si2–N5", "group": "NH(Si), which leaves", "length_ang": 1.762, "bond_order": 0.69, "charge": -1.2, "hydrogen_bonds_accepted": 0}, {"atoms": "Si2–N1", "group": "NH₃", "length_ang": 1.943, "bond_order": 0.46, "charge": -0.75, "hydrogen_bonds_accepted": 0, "angle_from_the_leaving_atom": 95}, {"atoms": "Si2–N3", "group": "NH₃", "length_ang": 1.957, "bond_order": 0.45, "charge": -0.75, "hydrogen_bonds_accepted": 0, "angle_from_the_leaving_atom": 94}, {"atoms": "Si2–F4", "group": "F", "length_ang": 1.696, "bond_order": 0.5, "charge": -0.63, "hydrogen_bonds_accepted": 0, "angle_from_the_leaving_atom": 94}, {"atoms": "Si2–O8", "group": "OH", "length_ang": 1.72, "bond_order": 0.61, "charge": -0.91, "hydrogen_bonds_accepted": 1, "angle_from_the_leaving_atom": 100}, {"atoms": "Si2–O9", "group": "OH₂", "length_ang": 1.965, "bond_order": 0.36, "charge": -0.69, "hydrogen_bonds_accepted": 0, "angle_from_the_leaving_atom": 177}]}, {"point": "saddle 4", "what": "Between the two ends of its descents, H19 moves from O7 to N5 and H24 moves from O9 to O7.", "unstable_mode_per_cm": "764i", "that_mode_mostly_changes": ["O9–H24", "O7–H24", "N5–H19"], "free_energy_at_25_C_kJ_per_mol": {"ωB97M-V": -36.1, "PBE0-D3(BJ)": -40.9, "r²SCAN-D4": -52.8, "LC-ωPBE-D3(BJ)": -44.5, "CCSD(T)": -31.5, "ωB97M-V in C-PCM": -42.1}, "energy_without_thermal_terms_by_ωB97M-V_kJ_per_mol": -112.7, "centre": "Si2", "centre's_charge": 1.8, "centre's_neighbours": [{"atoms": "Si2–N5", "group": "NH(Si), which leaves", "length_ang": 1.852, "bond_order": 0.59, "charge": -1.12, "hydrogen_bonds_accepted": 1}, {"atoms": "Si2–N1", "group": "NH₃", "length_ang": 1.959, "bond_order": 0.45, "charge": -0.75, "hydrogen_bonds_accepted": 0, "angle_from_the_leaving_atom": 92}, {"atoms": "Si2–N3", "group": "NH₃", "length_ang": 1.988, "bond_order": 0.44, "charge": -0.75, "hydrogen_bonds_accepted": 0, "angle_from_the_leaving_atom": 174}, {"atoms": "Si2–F4", "group": "F", "length_ang": 1.709, "bond_order": 0.49, "charge": -0.63, "hydrogen_bonds_accepted": 0, "angle_from_the_leaving_atom": 90}, {"atoms": "Si2–O8", "group": "OH", "length_ang": 1.714, "bond_order": 0.62, "charge": -0.95, "hydrogen_bonds_accepted": 0, "angle_from_the_leaving_atom": 95}, {"atoms": "Si2–O9", "group": "OH", "length_ang": 1.816, "bond_order": 0.5, "charge": -0.8, "hydrogen_bonds_accepted": 1, "angle_from_the_leaving_atom": 95}], "other_changing_bonds": [{"atoms": "N5–H19", "length_ang": 1.533, "bond_order": 0.25}, {"atoms": "O7–H19", "length_ang": 1.078, "bond_order": 0.58}, {"atoms": "O7–H24", "length_ang": 1.15, "bond_order": 0.48}, {"atoms": "O9–H24", "length_ang": 1.281, "bond_order": 0.35}]}, {"point": "intermediate 4", "what": "an adduct", "molecules": "Si₂H₁₃N₃O₂F⁺ + H₂O", "free_energy_at_25_C_kJ_per_mol": {"ωB97M-V": -107.1, "PBE0-D3(BJ)": -101.6, "r²SCAN-D4": -108.4, "LC-ωPBE-D3(BJ)": -111.8, "CCSD(T)": -107.4, "ωB97M-V in C-PCM": -114.3}, "energy_without_thermal_terms_by_ωB97M-V_kJ_per_mol": -194.7, "centre": "Si2", "centre's_charge": 1.82, "centre's_neighbours": [{"atoms": "Si2–N5", "group": "NH₂(Si), which leaves", "length_ang": 1.97, "bond_order": 0.44, "charge": -0.93, "hydrogen_bonds_accepted": 0}, {"atoms": "Si2–N1", "group": "NH₃", "length_ang": 1.965, "bond_order": 0.46, "charge": -0.76, "hydrogen_bonds_accepted": 0, "angle_from_the_leaving_atom": 89}, {"atoms": "Si2–N3", "group": "NH₃", "length_ang": 1.958, "bond_order": 0.45, "charge": -0.76, "hydrogen_bonds_accepted": 0, "angle_from_the_leaving_atom": 173}, {"atoms": "Si2–F4", "group": "F", "length_ang": 1.699, "bond_order": 0.51, "charge": -0.64, "hydrogen_bonds_accepted": 0, "angle_from_the_leaving_atom": 88}, {"atoms": "Si2–O8", "group": "OH", "length_ang": 1.713, "bond_order": 0.63, "charge": -0.92, "hydrogen_bonds_accepted": 0, "angle_from_the_leaving_atom": 93}, {"atoms": "Si2–O9", "group": "OH", "length_ang": 1.723, "bond_order": 0.6, "charge": -0.91, "hydrogen_bonds_accepted": 1, "angle_from_the_leaving_atom": 91}], "imaginary_modes_counted_as_real_per_cm": ["41i"]}, {"point": "saddle 5", "what": "Between the two ends of its descents, Si2–N5 breaks.", "unstable_mode_per_cm": "49i", "that_mode_mostly_changes": ["Si2–N5"], "free_energy_at_25_C_kJ_per_mol": {"ωB97M-V": -89.9, "PBE0-D3(BJ)": -82.4, "r²SCAN-D4": -92.5, "LC-ωPBE-D3(BJ)": -88.6, "CCSD(T)": -90.2, "ωB97M-V in C-PCM": -97.4}, "energy_without_thermal_terms_by_ωB97M-V_kJ_per_mol": -161.1, "centre": "Si2", "centre's_charge": 1.9, "centre's_neighbours": [{"atoms": "Si2–N5", "group": "NH₂(Si), which leaves", "length_ang": 2.931, "bond_order": 0.08, "charge": -1.01, "hydrogen_bonds_accepted": 0}, {"atoms": "Si2–N1", "group": "NH₃", "length_ang": 1.934, "bond_order": 0.47, "charge": -0.76, "hydrogen_bonds_accepted": 0, "angle_from_the_leaving_atom": 82}, {"atoms": "Si2–N3", "group": "NH₃", "length_ang": 1.927, "bond_order": 0.47, "charge": -0.76, "hydrogen_bonds_accepted": 0, "angle_from_the_leaving_atom": 85}, {"atoms": "Si2–F4", "group": "F", "length_ang": 1.65, "bond_order": 0.56, "charge": -0.6, "hydrogen_bonds_accepted": 0, "angle_from_the_leaving_atom": 74}, {"atoms": "Si2–O8", "group": "OH", "length_ang": 1.652, "bond_order": 0.75, "charge": -0.94, "hydrogen_bonds_accepted": 0, "angle_from_the_leaving_atom": 75}, {"atoms": "Si2–O9", "group": "OH", "length_ang": 1.66, "bond_order": 0.7, "charge": -0.93, "hydrogen_bonds_accepted": 0, "angle_from_the_leaving_atom": 174}], "other_imaginary_modes_counted_as_real_per_cm": ["60i"]}, {"point": "the products' complex", "molecules": "SiH₈N₂O₂F⁺ + SiH₅N + H₂O", "free_energy_at_25_C_kJ_per_mol": {"ωB97M-V": -117.5, "PBE0-D3(BJ)": -118.2, "r²SCAN-D4": -125.8, "LC-ωPBE-D3(BJ)": -120.5, "CCSD(T)": -123.5, "ωB97M-V in C-PCM": -125.7}, "energy_without_thermal_terms_by_ωB97M-V_kJ_per_mol": -188.9, "centre": "Si2", "centre's_charge": 1.91, "centre's_neighbours": [{"atoms": "Si2–N5", "group": "NH₂(Si), which leaves", "length_ang": 3.925, "bond_order": 0, "charge": -0.99, "hydrogen_bonds_accepted": 1}, {"atoms": "Si2–N1", "group": "NH₃", "length_ang": 1.935, "bond_order": 0.47, "charge": -0.76, "hydrogen_bonds_accepted": 0}, {"atoms": "Si2–N3", "group": "NH₃", "length_ang": 1.939, "bond_order": 0.47, "charge": -0.77, "hydrogen_bonds_accepted": 0}, {"atoms": "Si2–F4", "group": "F", "length_ang": 1.636, "bond_order": 0.58, "charge": -0.6, "hydrogen_bonds_accepted": 0}, {"atoms": "Si2–O8", "group": "OH", "length_ang": 1.633, "bond_order": 0.77, "charge": -0.91, "hydrogen_bonds_accepted": 1}, {"atoms": "Si2–O9", "group": "OH", "length_ang": 1.649, "bond_order": 0.74, "charge": -0.91, "hydrogen_bonds_accepted": 0}], "imaginary_modes_counted_as_real_per_cm": ["15i"]}], "another_path": {"mechanism": "associative: the centre takes a new group, and the bond breaks afterwards", "points": ["the reactants' complex", "saddle 1", "intermediate 1", "saddle 2", "intermediate 2", {"point": "saddle 6", "what": "Between the two ends of its descents, H20 moves from O9 to O7, H22 moves from O7 to N5 and H24 moves from N3 to O9.", "unstable_mode_per_cm": "508i", "that_mode_mostly_changes": ["N5–H22", "O7–H22"], "free_energy_at_25_C_kJ_per_mol": {"ωB97M-V": -16.2, "PBE0-D3(BJ)": -26.2, "r²SCAN-D4": -31.1, "LC-ωPBE-D3(BJ)": -23.1, "CCSD(T)": -13.3, "ωB97M-V in C-PCM": -18.8}, "energy_without_thermal_terms_by_ωB97M-V_kJ_per_mol": -91.5, "centre": "Si2", "centre's_charge": 1.83, "centre's_neighbours": [{"atoms": "Si2–N5", "group": "NH(Si), which leaves", "length_ang": 1.799, "bond_order": 0.64, "charge": -1.1, "hydrogen_bonds_accepted": 1}, {"atoms": "Si2–N1", "group": "NH₃", "length_ang": 1.98, "bond_order": 0.43, "charge": -0.77, "hydrogen_bonds_accepted": 0, "angle_from_the_leaving_atom": 89}, {"atoms": "Si2–N3", "group": "NH₂", "length_ang": 1.741, "bond_order": 0.77, "charge": -1.0, "hydrogen_bonds_accepted": 1, "angle_from_the_leaving_atom": 120}, {"atoms": "Si2–F4", "group": "F", "length_ang": 1.709, "bond_order": 0.49, "charge": -0.63, "hydrogen_bonds_accepted": 0, "angle_from_the_leaving_atom": 90}, {"atoms": "Si2–O8", "group": "OH", "length_ang": 1.667, "bond_order": 0.73, "charge": -0.91, "hydrogen_bonds_accepted": 0, "angle_from_the_leaving_atom": 116}], "other_changing_bonds": [{"atoms": "N5–H22", "length_ang": 1.417, "bond_order": 0.32}, {"atoms": "O7–H20", "length_ang": 1.039, "bond_order": 0.63}, {"atoms": "O7–H22", "length_ang": 1.134, "bond_order": 0.51}, {"atoms": "O9–H20", "length_ang": 1.5, "bond_order": 0.21}]}, {"point": "intermediate 5", "what": "an adduct", "molecules": "Si₂H₁₁N₃OF⁺ + 2 H₂O", "free_energy_at_25_C_kJ_per_mol": {"ωB97M-V": -57.8, "PBE0-D3(BJ)": -57.7, "r²SCAN-D4": -60.3, "LC-ωPBE-D3(BJ)": -60.2, "CCSD(T)": -59.3, "ωB97M-V in C-PCM": -64.2}, "energy_without_thermal_terms_by_ωB97M-V_kJ_per_mol": -138.1, "centre": "Si2", "centre's_charge": 1.85, "centre's_neighbours": [{"atoms": "Si2–N5", "group": "NH₂(Si), which leaves", "length_ang": 1.964, "bond_order": 0.45, "charge": -0.93, "hydrogen_bonds_accepted": 0}, {"atoms": "Si2–N1", "group": "NH₃", "length_ang": 1.955, "bond_order": 0.46, "charge": -0.76, "hydrogen_bonds_accepted": 0, "angle_from_the_leaving_atom": 176}, {"atoms": "Si2–N3", "group": "NH₂", "length_ang": 1.717, "bond_order": 0.81, "charge": -1.03, "hydrogen_bonds_accepted": 1, "angle_from_the_leaving_atom": 92}, {"atoms": "Si2–F4", "group": "F", "length_ang": 1.638, "bond_order": 0.59, "charge": -0.6, "hydrogen_bonds_accepted": 0, "angle_from_the_leaving_atom": 88}, {"atoms": "Si2–O8", "group": "OH", "length_ang": 1.643, "bond_order": 0.74, "charge": -0.93, "hydrogen_bonds_accepted": 0, "angle_from_the_leaving_atom": 88}]}, {"point": "held point 1", "what": "No lower saddle was found for this part, in which Si2–N5 breaks. In its place this is the structure relaxed with Si2–N5 held apart, from which DFT falls to the bonded side when it's let go.", "force_left_on_that_bond_eV_per_ang": 0.1, "free_energy_at_25_C_kJ_per_mol": {"ωB97M-V": -34.6, "PBE0-D3(BJ)": -34.9, "r²SCAN-D4": -38.0, "LC-ωPBE-D3(BJ)": -34.2, "CCSD(T)": -34.7, "ωB97M-V in C-PCM": -38.4}, "energy_without_thermal_terms_by_ωB97M-V_kJ_per_mol": -91.2, "centre": "Si2", "centre's_charge": 1.95, "centre's_neighbours": [{"atoms": "Si2–N5", "group": "NH₂(Si), which leaves", "length_ang": 3.417, "bond_order": 0, "charge": -1.03, "hydrogen_bonds_accepted": 0}, {"atoms": "Si2–N1", "group": "NH₃", "length_ang": 1.837, "bond_order": 0.54, "charge": -0.81, "hydrogen_bonds_accepted": 0, "angle_from_the_leaving_atom": 75}, {"atoms": "Si2–N3", "group": "NH₂", "length_ang": 1.667, "bond_order": 0.89, "charge": -1.05, "hydrogen_bonds_accepted": 0, "angle_from_the_leaving_atom": 73}, {"atoms": "Si2–F4", "group": "F", "length_ang": 1.609, "bond_order": 0.63, "charge": -0.58, "hydrogen_bonds_accepted": 0, "angle_from_the_leaving_atom": 173}, {"atoms": "Si2–O8", "group": "OH", "length_ang": 1.593, "bond_order": 0.87, "charge": -0.93, "hydrogen_bonds_accepted": 0, "angle_from_the_leaving_atom": 76}]}, "the products' complex"]}, "net_reaction": {"about": "That bond's reaction with the neutral reagent, between separate molecules in the continuum with no explicit water, each at 1 mol/L but for water, which is pure. Against eight measured equilibria, ωB97M-V's net reactions are 28 kJ/mol (109%) too favourable for the four in which HF replaces a borate's OH, and 6 (47%) off on average for the rest.", "smiles": "N[Si](N)(F)N[SiH3] + O >> N[SiH3] + N[Si](N)(O)F", "free_energy_at_25_C_kJ_per_mol": {"ωB97M-V": -39.7, "PBE0-D3(BJ)": -36.4, "r²SCAN-D4": -41.8, "LC-ωPBE-D3(BJ)": -35.8, "CCSD(T)": -38.2, "ωB97M-V in C-PCM": -43.9}, "energy_without_thermal_terms_by_ωB97M-V_kJ_per_mol": -24.5}, "other_saddles_or_held_points": {"about": "These are the structures' own B3LYP-D4 energies, with no thermal terms, above the reactants' complex. None is on the paths above.", "list": [{"between": ["intermediate 2", "an adduct"], "is_a_saddle": true, "energy_kJ_per_mol": 0.8, "changing_bonds_ang": ["N–H 2.91", "O–H 1.52", "O–H 1.03"]}, {"between": ["intermediate 5", "an adduct"], "is_a_saddle": true, "energy_kJ_per_mol": 1.1, "changing_bonds_ang": ["Si–O 2.81"]}, {"between": ["intermediate 4", "an adduct"], "is_a_saddle": true, "energy_kJ_per_mol": 5.1, "changing_bonds_ang": ["N–H 1.39", "O–H 1.15", "O–H 1.34", "O–H 1.11"]}, {"between": ["intermediate 2", "an adduct"], "is_a_saddle": true, "energy_kJ_per_mol": 9.9, "changing_bonds_ang": ["N–H 1.38", "O–H 1.04", "O–H 1.16", "O–H 1.55", "O–H 1.50", "O–H 1.03"]}, {"between": ["intermediate 5", "an adduct"], "is_a_saddle": true, "energy_kJ_per_mol": 18.5, "changing_bonds_ang": ["N–H 1.51", "O–H 1.09", "O–H 1.09", "O–H 1.48", "O–H 1.04", "O–H 1.38"]}, {"between": ["intermediate 5", "intermediate 1"], "is_a_saddle": true, "energy_kJ_per_mol": 26.0, "changing_bonds_ang": ["N–H 1.79", "O–H 1.41", "O–H 1.08"]}]}, "starts_in_the_search": 10220, "doubts": ["Some of these results are doubtful; see the notes after them."], "series": ["Si–NHSiH₃, with NH₂ or F on the centre, in which what changes is the number of F groups on the centre", "Si(NH₂)₂F–NHSiH₃ with each etchant"], "structures_ang": {"the separate cluster": ["N 1.978 -0.869 -0.623", "Si 0.960 0.347 0.002", "N 0.680 -0.005 1.632", "F 1.819 1.703 -0.305", "N -0.572 0.676 -0.695", "Si -2.114 -0.007 -0.296", "H 1.685 -1.843 -0.571", "H 2.507 -0.700 -1.476", "H 1.382 -0.459 2.212", "H -0.009 0.494 2.191", "H -0.570 1.290 -1.511", "H -3.070 0.368 -1.366", "H -2.635 0.493 1.004", "H -2.042 -1.488 -0.196"], "the reactants' complex": ["N -1.574 0.493 -0.187", "Si -0.477 0.730 1.245", "N -0.379 2.305 1.797", "F -1.311 -0.093 2.353", "N 0.993 0.060 0.790", "Si 2.575 0.219 1.507", "O -1.800 -2.306 -0.749", "O 0.683 -1.543 -1.722", "O -0.130 0.951 -2.566", "H -1.128 0.834 -1.076", "H -2.473 0.980 -0.081", "H 0.248 2.990 1.383", "H -1.091 2.730 2.386", "H 0.970 -0.555 -0.038", "H 3.207 -1.119 1.601", "H 3.456 1.096 0.695", "H 2.416 0.805 2.857", "H -2.502 -2.622 -1.340", "H -1.788 -0.517 -0.356", "H -1.821 -2.906 0.014", "H -0.163 -1.976 -1.468", "H 1.211 -2.221 -2.169", "H 0.589 1.594 -2.466", "H 0.287 0.072 -2.410"], "saddle 1": ["N -1.737 2.420 -0.439", "Si -1.303 0.811 -0.613", "N 0.332 0.738 -1.427", "F -2.218 0.192 -1.790", "N -1.352 -0.276 0.675", "Si -1.600 -2.001 0.709", "O 1.753 -1.675 -0.994", "O 2.061 -0.529 1.561", "O 0.699 1.838 1.230", "H -1.304 3.012 0.265", "H -2.675 2.730 -0.689", "H 0.302 1.018 -2.415", "H 0.787 -0.204 -1.374", "H -1.210 0.157 1.590", "H -2.995 -2.357 1.073", "H -1.308 -2.526 -0.645", "H -0.687 -2.609 1.705", "H 2.575 -1.753 -1.505", "H 2.005 -0.980 0.689", "H 1.328 -2.545 -1.067", "H 1.270 1.052 1.410", "H 3.008 -0.496 1.766", "H 1.298 2.598 1.225", "H 0.970 1.383 -0.941"], "intermediate 1": ["N -0.382 2.740 -0.301", "Si 0.419 1.054 0.250", "N 1.007 0.752 -1.340", "F 1.367 1.893 1.289", "N -1.066 0.454 0.857", "Si -1.397 -0.842 1.965", "O 1.201 -2.624 -0.478", "O -0.446 -1.522 -2.334", "O 1.281 -0.500 0.892", "H -1.100 2.637 -1.029", "H -0.834 3.220 0.486", "H 1.850 0.192 -1.453", "H 0.985 1.487 -2.044", "H -1.902 0.982 0.607", "H -2.847 -0.761 2.274", "H -1.115 -2.183 1.395", "H -0.634 -0.714 3.232", "H 1.277 -1.393 0.351", "H 0.788 -3.341 0.030", "H 0.544 -2.381 -1.183", "H -1.375 -1.504 -2.056", "H -0.080 -0.643 -2.063", "H 2.144 -0.398 1.325", "H 0.316 3.395 -0.672"], "saddle 2": ["N -0.398 2.740 -0.183", "Si 0.446 0.985 0.338", "N 0.869 0.741 -1.351", "F 1.468 1.921 1.238", "N -1.065 0.490 1.000", "Si -1.344 -0.816 2.104", "O 0.872 -2.669 -0.505", "O -0.349 -1.481 -2.213", "O 1.225 -0.496 0.861", "H -1.159 2.646 -0.864", "H -0.793 3.223 0.631", "H 1.786 0.313 -1.490", "H 0.781 1.520 -2.003", "H -1.887 1.065 0.827", "H -2.764 -0.698 2.534", "H -1.167 -2.161 1.502", "H -0.492 -0.747 3.318", "H 1.062 -1.866 0.098", "H 0.299 -3.267 0.004", "H 0.233 -2.177 -1.408", "H -0.048 -1.693 -3.113", "H 0.033 -0.551 -1.978", "H 2.108 -0.407 1.245", "H 0.284 3.386 -0.594"], "intermediate 2": ["N 0.212 -1.252 0.625", "Si 0.317 -0.494 -1.163", "N 0.445 0.017 -3.045", "F 0.986 -1.929 -1.618", "N 1.360 0.787 -0.687", "Si 2.009 1.407 0.802", "O -1.182 0.435 2.601", "O -1.313 -0.365 -1.309", "O -3.048 -0.446 0.754", "H -0.369 -2.098 0.599", "H 1.123 -1.556 0.983", "H -0.098 -0.627 -3.629", "H 1.404 -0.001 -3.409", "H 1.632 1.399 -1.459", "H 3.218 2.197 0.469", "H 2.370 0.292 1.712", "H 1.056 2.289 1.526", "H 0.072 0.954 -3.229", "H -1.205 0.169 3.533", "H -1.008 1.390 2.613", "H -0.213 -0.644 1.347", "H -2.496 -0.136 1.508", "H -1.925 -0.455 -0.532", "H -3.347 -1.333 1.008"], "saddle 3": ["N 1.532 0.540 -0.069", "Si -0.176 -0.389 0.040", "N -2.016 -0.853 -0.347", "F 0.099 -0.757 -1.556", "N 0.319 -1.808 0.869", "Si 0.920 -3.291 0.217", "O 0.010 3.352 0.784", "O -0.751 0.718 1.130", "O -0.948 1.997 -1.529", "H 2.243 -0.043 -0.521", "H 1.477 1.407 -0.614", "H -2.468 -0.128 -0.915", "H -2.109 -1.736 -0.861", "H 0.279 -1.758 1.887", "H 2.194 -3.106 -0.528", "H 1.157 -4.225 1.345", "H -0.048 -3.906 -0.730", "H -2.569 -0.940 0.511", "H 0.934 3.640 0.861", "H -0.399 1.634 1.151", "H 1.897 0.792 0.855", "H -0.508 4.035 1.237", "H -0.445 2.174 -2.337", "H -0.624 2.653 -0.881"], "intermediate 3": ["N 1.826 0.949 -0.256", "Si 0.140 -0.001 -0.097", "N -1.631 -0.824 -0.233", "F 0.591 -0.910 -1.456", "N 0.752 -1.198 1.043", "Si 1.479 -2.713 0.689", "O -2.300 2.714 -0.230", "O -0.450 1.175 1.011", "O -0.485 1.275 -1.455", "H 2.549 0.367 -0.690", "H 1.766 1.809 -0.810", "H -2.318 -0.286 -0.769", "H -1.582 -1.752 -0.665", "H 0.703 -0.968 2.034", "H 2.736 -2.601 -0.104", "H 1.814 -3.377 1.977", "H 0.583 -3.625 -0.076", "H -2.030 -0.958 0.701", "H -1.766 2.334 0.508", "H -0.507 0.887 1.932", "H 2.176 1.214 0.669", "H -2.148 3.671 -0.196", "H -1.228 1.897 -1.187", "H -0.671 0.919 -2.339"], "saddle 4": ["N -1.451 -0.976 -1.221", "Si -0.062 0.216 -0.523", "N -0.548 1.420 -2.027", "F -1.262 1.078 0.336", "N 0.215 -0.871 0.951", "Si -0.895 -0.930 2.300", "O 2.424 0.247 1.622", "O 1.053 -0.622 -1.520", "O 1.188 1.442 -0.044", "H -1.266 -1.951 -0.967", "H -1.531 -0.967 -2.243", "H -1.553 1.604 -2.103", "H -0.238 1.048 -2.931", "H 0.493 -1.811 0.656", "H -2.310 -1.155 1.905", "H -0.487 -2.062 3.174", "H -0.811 0.323 3.086", "H -0.098 2.335 -1.926", "H 1.569 -0.396 1.491", "H 1.925 -0.212 -1.587", "H -2.379 -0.750 -0.850", "H 3.203 -0.216 1.269", "H 0.823 2.258 0.334", "H 1.997 0.948 0.817"], "intermediate 4": ["N 1.001 -1.711 0.326", "Si 0.710 0.229 0.199", "N 2.053 0.378 1.615", "F 1.974 0.244 -0.937", "N -0.526 -0.106 -1.297", "Si -1.455 1.331 -1.882", "O -2.452 -1.748 0.445", "O 0.478 1.924 0.123", "O -0.557 0.014 1.347", "H 1.983 -1.957 0.165", "H 0.464 -2.266 -0.347", "H 3.004 0.147 1.306", "H 2.087 1.344 1.955", "H -0.007 -0.513 -2.085", "H -2.242 1.873 -0.762", "H -0.520 2.297 -2.484", "H -2.371 0.812 -2.927", "H 1.853 -0.205 2.434", "H -1.211 -0.829 -1.020", "H 1.136 2.402 -0.400", "H 0.748 -2.074 1.251", "H -3.324 -1.326 0.416", "H -0.952 0.846 1.641", "H -1.873 -1.104 0.919"], "saddle 5": ["N 0.194 1.089 1.572", "Si -0.622 1.100 -0.181", "N -1.442 0.648 -1.864", "F -1.860 0.264 0.521", "N 0.201 -1.712 -0.124", "Si -1.031 -2.777 0.476", "O 3.068 0.360 0.455", "O 0.841 1.070 -0.946", "O -1.202 2.654 -0.101", "H 0.595 0.179 1.824", "H -0.494 1.315 2.298", "H -1.045 1.195 -2.635", "H -1.310 -0.338 -2.114", "H 0.446 -1.805 -1.110", "H -2.234 -2.617 -0.375", "H -0.661 -4.222 0.465", "H -1.327 -2.403 1.880", "H -2.454 0.817 -1.863", "H 3.640 -0.224 -0.067", "H 1.662 0.855 -0.444", "H 0.952 1.775 1.658", "H 1.070 -1.669 0.411", "H 3.644 1.095 0.718", "H -0.630 3.350 -0.455"], "the products' complex": ["N 1.314 -0.948 -1.481", "Si 1.547 -0.265 0.314", "N 1.849 0.263 2.156", "F 1.740 -1.814 0.805", "N -1.819 0.477 -1.562", "Si -2.935 -0.864 -1.385", "O -1.468 1.364 2.495", "O 0.054 0.393 0.388", "O 2.875 0.541 -0.240", "H 0.538 -1.615 -1.558", "H 2.152 -1.444 -1.802", "H 1.142 -0.141 2.780", "H 1.801 1.279 2.293", "H -0.601 0.399 -0.387", "H -4.057 -0.848 -2.360", "H -3.487 -0.801 -0.012", "H -2.153 -2.109 -1.573", "H 2.761 -0.043 2.516", "H -0.906 1.046 1.754", "H -2.229 1.399 -1.390", "H 1.138 -0.207 -2.169", "H -1.346 0.522 -2.469", "H -1.308 2.319 2.531", "H 3.397 1.097 0.357"], "saddle 6": ["N 0.969 -1.795 0.577", "Si -0.635 -0.983 -0.254", "N -1.247 -0.652 1.342", "F -1.999 -0.254 -0.980", "N 0.437 0.204 -1.078", "Si -0.132 0.999 -2.565", "O 1.133 2.134 0.437", "O -0.842 -2.445 -1.029", "O -0.315 1.717 2.467", "H 1.637 -2.146 -0.117", "H 0.721 -2.603 1.159", "H -0.988 -1.279 2.104", "H -2.249 -0.471 1.391", "H 1.376 -0.175 -1.241", "H -1.076 2.081 -2.221", "H -0.744 0.045 -3.516", "H 1.079 1.588 -3.188", "H -1.618 -2.487 -1.607", "H 2.081 2.037 0.634", "H 0.611 2.033 1.329", "H 1.486 -1.148 1.183", "H 0.816 1.262 -0.216", "H 0.171 1.494 3.276", "H -0.671 0.846 2.116"], "intermediate 5": ["N 2.044 1.046 0.782", "Si 0.997 -0.540 0.322", "N -0.064 -0.245 1.639", "F 2.373 -1.410 0.497", "N 0.077 -2.210 -0.148", "Si -1.446 -2.035 -1.126", "O -1.777 1.925 0.631", "O 0.703 -0.006 -1.204", "O 0.027 2.598 -1.345", "H 2.807 1.190 0.112", "H 2.484 0.981 1.707", "H -0.697 -0.964 1.986", "H 0.228 0.351 2.412", "H -0.089 -2.775 0.696", "H -2.163 -0.843 -0.643", "H -1.056 -1.940 -2.543", "H -2.242 -3.258 -0.881", "H 0.550 0.964 -1.354", "H -2.590 1.557 0.251", "H -1.289 1.142 0.979", "H 1.493 1.912 0.779", "H 0.746 -2.772 -0.691", "H -0.703 2.475 -0.688", "H -0.410 2.857 -2.170"], "held point 1": ["N -0.028 -1.158 1.338", "Si 1.442 -0.074 1.529", "N 1.084 1.473 2.034", "F 2.141 -0.806 2.780", "N -0.426 1.374 -0.938", "Si -1.996 1.846 -0.402", "O -0.936 -1.937 -1.262", "O 2.336 -0.217 0.219", "O 1.654 -1.387 -1.987", "H -0.347 -1.315 0.353", "H 0.146 -2.099 1.720", "H 0.736 2.181 1.393", "H 0.229 2.099 -1.230", "H -0.334 0.567 -1.554", "H -2.920 2.353 -1.459", "H -1.827 2.924 0.603", "H -2.642 0.664 0.223", "H 0.922 1.704 3.012", "H -1.673 -1.479 -1.696", "H -1.181 -2.876 -1.270", "H -0.842 -0.792 1.851", "H 2.069 -0.670 -0.648", "H 0.697 -1.595 -1.867", "H 1.694 -0.780 -2.743"]}, "notes_on_the_results": {"doubts": ["Another path's highest level is nearly as low, and its barrier differs by over 10 kJ/mol. Which of the two is taken is uncertain."]}, "run_times": ["search by a learned potential (OrbMol-v2) plus a model of solvation (24 atoms): 666 s on 32 vCPUs (AMD EPYC).", "convergence of saddles, with the descents to their ends, by B3LYP-D4 in C-PCM water, in PySCF, 15 runs (24 atoms): 224 to 1,042 s each on 8 vCPUs (AMD EPYC, Intel Xeon).", "relaxation of the lowest candidates by B3LYP-D4 in C-PCM water, in PySCF, 7 runs (24 atoms): 244 to 497 s each on 8 vCPUs (AMD EPYC, Intel Xeon).", "vibrations by B3LYP-D4 in C-PCM water, in PySCF, 15 runs (14 to 24 atoms): 147 to 737 s each on 16 vCPUs (AMD EPYC, Intel Xeon).", "def2-TZVPD single points in PySCF, in four functionals in SMD water, and in ωB97M-V also in C-PCM and a vacuum, 23 runs (3 to 24 atoms): 18 to 762 s each on 4 vCPUs (AMD EPYC, Intel Xeon).", "search by a learned potential (OrbMol-v2) plus a model of solvation, 2 runs (10 to 14 atoms): 163 to 185 s each on 16 vCPUs (AMD EPYC).", "relaxation of the lowest candidates by B3LYP-D4 in C-PCM water, in PySCF, 5 runs (3 to 14 atoms): 17 to 169 s each on 4 vCPUs (AMD EPYC, Intel Xeon).", "vibrations by B3LYP-D4 in C-PCM water, in PySCF, 4 runs (3 to 10 atoms): 7 to 106 s each on 4 vCPUs (AMD EPYC).", "search by a learned potential (OrbMol-v2) plus a model of solvation, 3 runs (3 to 10 atoms): 10 to 41 s each on 4 vCPUs (AMD EPYC)."]}